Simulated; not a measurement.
{"formula": "MgMn2Ge4O12", "space_group": "C2", "property": "band gap", "method": {"name": "HSE06, without phonons or spin–orbit coupling", "program": "dft", "known_error": "In our tests on 44 magnetic insulators of 3d metals, HSE06 missed the measured gap, mostly an edge of absorption, by 0.7 eV on average, and was usually too wide."}, "notes": ["The least direct gap is taken within one spin.", "HSE06's band edges were sought on its k-mesh, at points where the ground state's bands lie at or near their edges, and where its own levels pointed to a narrower gap. So a place that symmetry doesn't fix is usually taken from those bands, and is only rough.", "Excitations within a partly filled d shell can absorb light far below this gap.", "Coordinates of k are in the reciprocal axes of the conventional cell.", "The remaining notes are on the crystal's structure and ground state.", "r²SCAN+U can choose the wrong magnetic order, or give one to a crystal that really has none."], "caution": "The crystal's structure or ground state is in some doubt; see the notes after the results.", "structure": {"cell": {"a": 9.841, "b": 8.628, "c": 5.644, "beta": 108.42}, "sites": [["Mg", "2a", 0, -0.0014, 0], ["Mn", "2a", 0, 0.3647, 0], ["Mn", "2b", 0, 0.1934, 0.5], ["Ge", "4c", 0.1993, 0.6846, 0.9763], ["Ge", "4c", 0.2041, 0.8681, 0.4884], ["O", "4c", 0.1106, 0.3543, 0.4105], ["O", "4c", 0.112, 0.185, 0.9217], ["O", "4c", 0.121, 0.0473, 0.4079], ["O", "4c", 0.1259, 0.7736, 0.6866], ["O", "4c", 0.1332, 0.8041, 0.1703], ["O", "4c", 0.1492, 0.4954, 0.9884]], "relaxed_in": "r²SCAN+U (U = 1.7 eV on Mn)", "starting_structure": "a calculated one from the Materials Project"}, "values": {"band_gap_eV": 2.73, "gap_type": "indirect", "valence_top_at": "near k = (0.66, 0, −0.08)", "conduction_bottom_at": "Γ", "least_direct_gap_eV": 2.76, "least_direct_gap_at": "Γ", "sizes_of_the_largest_moments_within_atomic_spheres_μB": {"Mn": 3.34}}, "ground_state": {"method": "r²SCAN+U", "program": "dft", "energy_above_hull_meV_per_atom": 65, "band_gap_eV": 1.16, "magnetic_order": "ferromagnetic", "kind_of_order_is_decided_in_this_method": false}, "notes_on_the_results": {"notes": ["Both edges belong to the majority spin.", "The remaining notes are on the crystal's structure and ground state.", "The magnetic order is undecided, since the lowest states are too close to rank with confidence.", "The gap depends on the order: in r²SCAN+U and on the same k-points, another state, with opposed spins and no net moment, has a gap that is 0.07 eV wider."]}, "run_times": {"this_property": ["HSE06 single point with band energies (19 atoms, 36 k-points, bands at 7 k-points, spin-polarised): 59 s on 16 vCPUs (AMD EPYC)."]}}